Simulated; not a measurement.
{"material": "amorphous Ta₆₂B₂₆N₆Nb₆", "family": "amorphous metals", "design": {"base": "Ta", "second": "N", "second_percent": 6, "third": "B", "third_percent": 26, "fourth": "Nb", "fourth_percent": 6}, "nominal_atomic_percent": {"B": 26.0, "N": 6.0, "Nb": 6.0, "Ta": 62.0}, "method": "One cell of this glass, which learned potentials quenched from the melt and DFT then relaxed. One cell's values scatter about the glass's. Where there is nitrogen, springs keep its atoms from pairing while a cell is hot, so a real melt might lose that nitrogen as gas. So fast a quench leaves more disorder than a real glass has, and the composition may really crystallise or unmix. VASP then calculated the cells in r²SCAN at one k-point, without spin. A cell counts as relaxed if no force is over 0.15 eV/Å. For the moduli, our DFT code relaxed the atoms of this cell further, to a tolerance of 0.01 eV/Å, in r²SCAN at one k-point, at VASP's volume and with spin treated as in VASP. Atoms moved by up to 0.34 Å, so the moduli are of a slightly different structure from the other values'. Our DFT code then relaxed the atoms again under each of six strains, at ±1%. A cell gives no moduli if an atom then moves by over 0.15 Å. One k-point is coarse for a metal, so a finer mesh could move the moduli either way. The moduli are Voigt's averages, an upper bound. Neighbours are counted within the mean of their solid-angle shells (but within 0.4 Å of the sum of their covalent radii for a pair with N, or of B or P with B, Si, P or Ge), and their means are over the atoms. The mean bond length averages each kind of bond's median. The formation energy is from the elements' crystals and molecules, whose runs had their own cutoff and k-meshes, with no correction.", "check_against_measurements": {"summary": "Against measurements on amorphous metals, this method's mean error, and its root-mean-square error in a change, were: density 3% high and 9% (31 cases); Young's modulus 9% low and 17% (58 cases, and 2 with no value). Over amorphous materials of all sorts, they were 1% high and 2% for 50 bond lengths, and 1% high and 13% for 53 coordination numbers. No formation energy or thermal conductivity was compared. Magnetisations were compared almost only for alloys rich in Fe, Co and Ni. The spins start parallel, so a dilute alloy can keep a moment here and really be no ferromagnet, as Co₄₅Y₅₅ did, with 0.12 T. Moduli for which DFT relaxed the atoms under strain, as here, weren't compared with measurements. In those that were, a learned potential proposed how the atoms shift, which relaxes them less fully, and so gives stiffer values. So this record's method is probably further below measured moduli, on average, than that comparison shows.", "properties": {"density": {"bar": "missed, with an error in a change of 9%, against a bar of 5.5% and 80% for predicting no change", "least_change_taken_as_resolved": "10%"}, "Young's modulus": {"bar": "unchecked", "least_change_taken_as_resolved": "22%"}}}, "atoms_in_the_cell": {"B": 26, "N": 6, "Nb": 6, "Ta": 62}, "density_g_per_cm3": 14.024, "youngs_modulus_gpa": 220.075, "mean_coordination": 11.5, "mean_bond_length_angstrom": 2.731, "formation_energy_ev_per_atom": -0.287, "bulk_modulus_gpa": 214.761, "shear_modulus_gpa": 82.784, "failures": [], "structure_from_the_learned_potential": {"cubic_cell_side_angstrom": 11.298, "positions_angstrom": {"B": [[9.931, 10.19, 1.999], [8.325, 2.16, 1.807], [7.938, 6.113, 5.729], [1.419, 7.607, 10.822], [6.358, 9.832, 5.093], [3.083, 9.609, 2.096], [3.795, 3.116, 5.805], [6.045, 4.682, 2.813], [10.665, 5.706, 9.333], [8.879, 7.437, 5.075], [5.308, 9.792, 9.262], [4.043, 2.327, 7.314], [9.212, 5.968, 1.344], [2.956, 4.552, 10.062], [8.05, 1.847, 7.694], [4.915, 4.677, 1.51], [0.618, 3.549, 0.986], [10.59, 1.276, 9.687], [5.637, 11.235, 1.384], [9.543, 2.121, 5.105], [11.114, 0.251, 1.46], [0.902, 6.847, 6.559], [5.209, 11.018, 5.804], [1.584, 9.944, 5.007], [11.263, 8.208, 0.473], [3.059, 11.076, 10.084]], "N": [[7.205, 7.839, 2.728], [3.784, 1.792, 0.219], [7.801, 7.556, 8.546], [0.071, 9.969, 7.524], [7.072, 7.878, 11.066], [6.484, 2.705, 10.545]], "Nb": [[1.964, 9.181, 6.957], [7.391, 2.928, 3.708], [1.363, 5.047, 2.787], [9.692, 0.869, 3.22], [8.217, 0.351, 5.613], [3.815, 9.415, 4.455]], "Ta": [[1.69, 6.377, 8.738], [9.077, 3.928, 9.106], [5.675, 4.794, 5.324], [1.404, 1.251, 0.043], [6.694, 11.24, 7.877], [9.534, 6.582, 7.476], [1.637, 9.887, 0.229], [7.657, 9.479, 9.819], [1.114, 1.963, 2.684], [1.914, 7.645, 1.794], [3.566, 0.545, 1.954], [4.468, 9.301, 0.181], [5.935, 0.419, 3.658], [10.185, 10.573, 10.905], [2.359, 4.903, 5.427], [8.041, 5.897, 3.377], [2.996, 0.808, 5.063], [10.327, 2.066, 7.476], [5.456, 4.608, 10.413], [3.035, 8.829, 9.306], [3.835, 4.585, 7.944], [6.253, 7.507, 4.767], [1.12, 0.036, 8.776], [0.224, 3.108, 4.915], [0.066, 0.309, 5.595], [5.806, 2.311, 1.296], [3.339, 2.268, 9.532], [11.133, 8.406, 9.348], [3.952, 0.1, 7.873], [10.007, 3.99, 2.641], [8.092, 1.384, 10.073], [7.811, 4.187, 0.767], [11.223, 5.774, 0.247], [8.412, 3.833, 6.222], [1.577, 7.585, 4.507], [0.935, 10.269, 3.015], [10.572, 7.417, 2.789], [7.861, 11.178, 1.228], [6.675, 5.781, 7.733], [7.865, 8.739, 6.801], [0.779, 3.448, 9.699], [3.975, 6.185, 3.254], [10.593, 8.797, 5.901], [8.435, 9.428, 3.711], [5.61, 7.434, 9.612], [5.675, 9.24, 2.503], [5.35, 0.503, 10.471], [8.718, 8.332, 1.029], [1.811, 2.336, 7.083], [8.444, 6.389, 10.213], [4.16, 3.186, 3.507], [5.822, 1.969, 5.925], [6.221, 6.672, 1.202], [9.563, 10.859, 8.064], [3.778, 6.912, 6.42], [0.115, 4.595, 7.306], [10.126, 2.224, 0.469], [6.09, 2.8, 8.46], [10.654, 5.811, 4.992], [5.128, 8.994, 7.068], [3.474, 6.374, 0.061], [2.998, 3.595, 0.844]]}}, "structure_relaxed_by_dft": {"cubic_cell_side_angstrom": 11.286, "positions_angstrom": {"B": [[9.891, 10.06, 2.018], [8.225, 2.081, 1.732], [7.958, 6.144, 5.737], [1.41, 7.556, 10.82], [6.335, 9.831, 5.076], [3.11, 9.591, 2.078], [3.79, 3.154, 5.838], [6.046, 4.593, 2.777], [10.638, 5.739, 9.382], [8.894, 7.464, 5.024], [5.309, 9.81, 9.2], [4.097, 2.346, 7.324], [9.172, 5.967, 1.368], [3.006, 4.537, 10.03], [8.091, 1.849, 7.659], [4.894, 4.636, 1.481], [0.617, 3.538, 1.005], [10.609, 1.312, 9.686], [5.604, 11.184, 1.356], [9.505, 2.188, 4.965], [11.118, 0.267, 1.47], [0.841, 6.895, 6.592], [5.246, 11.061, 5.773], [1.501, 9.944, 5.004], [0.014, 8.203, 0.543], [3.116, 11.045, 10.076]], "N": [[7.113, 7.762, 2.723], [3.759, 1.805, 0.213], [7.76, 7.548, 8.574], [0.067, 9.928, 7.624], [6.931, 7.959, 11.099], [6.455, 2.65, 10.553]], "Nb": [[1.942, 9.169, 6.96], [7.403, 2.869, 3.706], [1.344, 5.027, 2.813], [9.64, 0.798, 3.173], [8.206, 0.357, 5.539], [3.741, 9.423, 4.445]], "Ta": [[1.702, 6.346, 8.778], [9.145, 3.882, 9.14], [5.675, 4.825, 5.299], [1.442, 1.259, 0.072], [6.71, 11.245, 7.839], [9.569, 6.606, 7.505], [1.68, 9.844, 0.148], [7.644, 9.465, 9.791], [1.14, 1.917, 2.691], [2.009, 7.633, 1.824], [3.551, 0.52, 1.972], [4.576, 9.331, 0.141], [5.907, 0.408, 3.624], [10.184, 10.577, 10.958], [2.371, 4.939, 5.404], [7.988, 5.884, 3.381], [2.965, 0.788, 5.098], [10.36, 2.086, 7.427], [5.499, 4.635, 10.381], [3.051, 8.785, 9.287], [3.878, 4.6, 7.908], [6.235, 7.514, 4.831], [1.167, 0.075, 8.782], [0.261, 3.124, 4.915], [0.038, 0.351, 5.493], [5.758, 2.319, 1.301], [3.332, 2.289, 9.502], [11.146, 8.449, 9.381], [3.963, 0.124, 7.871], [9.959, 3.948, 2.746], [8.099, 1.386, 10.091], [7.795, 4.162, 0.774], [11.21, 5.748, 0.311], [8.463, 3.857, 6.188], [1.567, 7.585, 4.506], [0.911, 10.203, 2.952], [10.539, 7.405, 2.783], [7.81, 11.108, 1.179], [6.69, 5.731, 7.73], [7.86, 8.72, 6.818], [0.766, 3.441, 9.725], [4.006, 6.121, 3.264], [10.567, 8.905, 5.89], [8.321, 9.346, 3.661], [5.589, 7.408, 9.551], [5.574, 9.18, 2.538], [5.4, 0.545, 10.431], [8.683, 8.304, 0.994], [1.851, 2.366, 7.065], [8.418, 6.369, 10.184], [4.117, 3.171, 3.529], [5.8, 2.037, 5.901], [6.199, 6.626, 1.164], [9.563, 10.872, 8.077], [3.763, 6.939, 6.455], [0.135, 4.612, 7.305], [10.109, 2.207, 0.509], [6.151, 2.801, 8.458], [10.632, 5.819, 4.982], [5.123, 9.016, 7.027], [3.448, 6.357, 11.283], [2.963, 3.611, 0.84]]}}, "run_times": ["tight r²SCAN relaxation in our DFT code, 6 runs (100 atoms): 33 to 164 s each on 16 vCPUs (AMD EPYC).", "r²SCAN relaxations in our DFT code at a strain of each sign, 26 runs (100 atoms): 80 to 212 s each on 16 vCPUs (AMD EPYC, Intel Xeon)."]}